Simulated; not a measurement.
{"formula": "HgCo(SCN)4", "space_group": "I-4", "property": "band gap and magnetic moments under pressure", "method": {"name": "r²SCAN, from cells of slightly less and more volume with the shape and atoms relaxed, at 0 K", "program": "dft", "known_error": "In our tests of r²SCAN on nine mostly stiff crystals without moments, the gap's dE/d ln V was on average 1.0 eV from the measured one and its dE/dP 7 meV per GPa, though a soft crystal's error per GPa can be many times that, and those tests say nothing of a magnet's slopes."}, "notes": ["The slopes leave out spin–orbit coupling, which can change them.", "The remaining notes are on the crystal's structure and ground state.", "r²SCAN can choose the wrong magnetic order, or give one to a crystal that really has none."], "caution": "Some of these results are doubtful; see the notes after them.", "structure": {"cell": {"a": 11.1, "c": 4.589}, "sites": [["Hg", "2a", 0, 0, 0], ["Co", "2c", 0, 0.5, 0.25], ["C", "8g", 0.0742, 0.2777, 0.8883], ["N", "8g", 0.0451, 0.3632, 0.0183], ["S", "8g", 0.1179, 0.16, 0.7018]], "relaxed_in": "r²SCAN", "starting_structure": "a calculated one from the Materials Project"}, "values": {"gap_slope_with_pressure_meV_per_GPa": -168, "gap_slope_with_log_volume_eV": 1.07, "least_direct_gap_slope_with_log_volume_eV": 0.53, "log_moment_slope_with_log_volume": 0.0, "hydrostatic_bulk_modulus_GPa": 6.4}, "ground_state": {"method": "r²SCAN", "program": "dft", "energy_above_hull_meV_per_atom": 293, "band_gap_eV": 1.87, "band_gap_with_spin_orbit_eV": 1.86, "magnetic_order": "ferromagnetic", "kind_of_order_is_decided_in_this_method": false}, "notes_on_the_results": {"notes": ["With 2% less and more volume (steps of 0.02 in ln V), and the shape and atoms relaxed, in the same magnetic order, the pressure changes by +0.14 and −0.12 GPa, which is a bulk modulus of 6.4 GPa. Each 1% of volume changes a by −0.03% and c by 1.06%.", "The r²SCAN gap changes by −23 meV when squeezed and by +20 meV when stretched, so dE/d ln V is 1.07 eV and dE/dP is −168.1 meV per GPa.", "The least direct gap changes by −11 meV when squeezed and by +10 meV when stretched, so its dE/d ln V is 0.53 eV and its dE/dP is −83.2 meV per GPa.", "The integral of the spin density's size, which is 0.22 μB per atom, changes by 0.00% when squeezed and by 0.00% when stretched, so d ln m/d ln V is 0.00. The net moment doesn't change.", "A slope of under 1 eV in the volume is within the method's error, so even its sign is unsure.", "The remaining notes are on the crystal's structure and ground state.", "The magnetic order is undecided, since the lowest states are too close to rank with confidence.", "The gap depends on the order: in r²SCAN and on the same k-points, another state, with opposed spins and no net moment, has a gap that is 0.13 eV wider.", "Without a U, the gap in r²SCAN of a compound with moments on an open d shell can be several times too narrow."]}, "run_times": {"this_property": ["r²SCAN relaxation in a fixed cell, 5 runs (14 atoms, 160 k-points, spin-polarised): from 18 s (3 steps) to 56 s (5 steps) on 16 vCPUs, summing to 2.9 min.", "r²SCAN single point with band energies, 3 runs (14 atoms, 160 k-points, spin-polarised): from 13 s (bands at 42 k-points) to 27 s (bands at 43 k-points) on 16 vCPUs, summing to 53 s.", "Together these used 61 vCPU-minutes."]}}